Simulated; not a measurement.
{"formula": "Rb3ScBi2", "space_group": "Ibam", "property": "orbital make-up of the electronic states", "method": {"name": "r²SCAN+rVV10, with Löwdin's projections of the states", "program": "our DFT code", "known_error": "In our tests on 61 crystals, our DFT code and VASP agreed within 0.05 eV on a centre and 1 point on a share nine times in ten, but another choice of orbitals often changes a share by 10 to 60% of itself, and typically moves a centre by 0.1 eV, or by 0.3 for an early metal's d and 0.7 for a metal's p."}, "notes": ["Our DFT code projects the states on free atoms' orbitals, made orthogonal by Löwdin's method, and our own script averages over energy, so counts and shares are approximate.", "A shell's centre is the mean energy of the middle 80% of its filled states, over all its element's atoms, and its marks are the means around their 10% and 90% points. Its count includes its share of the bonds, so a formally empty shell has one too.", "Energies are from the valence-band top, and states are counted down to −17 eV. A shell may have gaps between its marks, so its centre is a mean and needn't be a level. Weight in a distant band can pull a mark far out, and the centre too.", "The shares of the highest filled and the lowest empty state are means over any states that are degenerate with them. Those within 0.3 eV can differ, since a flatter band nearby can outweigh that state.", "The d shell of Sc is wide enough to take in part of the neighbours' states, so its weight in the filled states can be too high.", "These states are calculated without spin–orbit coupling, which would split Bi 6p and Rb 4p.", "The remaining notes are on the crystal's structure and ground state.", "Without spin–orbit coupling, the gap in r²SCAN+rVV10 of a compound of Pb, Bi or Po can be far wider than the real one, as it is in PbTe and Bi₂Te₃.", "With spin–orbit coupling a gap in r²SCAN+rVV10 is usually too narrow, so it needn't be nearer the real one than the gap without."], "caution": "Some of these results are doubtful; see the notes after them.", "values": {"filled_shells": {"Rb 4p": {"electrons_per_atom": 6.0, "centre_eV": -12.33, "lower_mark_eV": -12.5, "upper_mark_eV": -12.2}, "Sc 3d": {"electrons_per_atom": 1.6, "centre_eV": -1.05, "lower_mark_eV": null, "upper_mark_eV": -0.6}, "Bi 6s": {"electrons_per_atom": 1.8, "centre_eV": -9.71, "lower_mark_eV": -9.9, "upper_mark_eV": -9.6}, "Bi 6p": {"electrons_per_atom": 4.5, "centre_eV": -1.12, "lower_mark_eV": -2.1, "upper_mark_eV": -0.5}}, "shares_within_0.3_eV_of_the_valence_band_top_percent": {"Bi 6p": 90, "Sc 3d": 3, "the rest": 7}, "shares_within_0.3_eV_of_the_conduction_band_bottom_percent": {"Sc 3d": 16, "Bi 6s": 15, "Bi 6p": 2, "the rest": 66}, "shares_of_the_highest_filled_state_percent": {"Bi 6p": 93, "Sc 3d": 1, "the rest": 6}, "shares_of_the_lowest_empty_state_percent": {"Bi 6s": 20, "Sc 3d": 4, "the rest": 76}}, "structure": {"cell": {"a": 8.775, "b": 16.342, "c": 7.477}, "sites": [["Rb", "4a", 0, 0, 0.25], ["Rb", "8j", 0.2122, 0.3183, 0], ["Sc", "4b", 0.5, 0, 0.25], ["Bi", "8j", 0.1875, 0.5968, 0]], "relaxed_in": "r²SCAN+rVV10", "starting_structure": "a guess, made by putting other elements into another crystal's structure, and relaxing or resizing it with learned potentials"}, "ground_state": {"method": "r²SCAN+rVV10", "program": "our DFT code", "energy_above_hull_meV_per_atom": 0, "magnetic_order": "none"}, "notes_on_the_results": {"notes": ["Part of Sc 3d lies far down, among the s bands, which pull its lower mark down to −4.4 eV, so that isn't given as a value.", "The highest energy at which Rb 4p holds most of the states is −12.10 eV, and the next band begins 2.00 eV above that.", "The rest of the states lies in shells that aren't named, such as most elements' outer s, or in no orbital, as between the atoms. At the conduction-band bottom it is so large that the named shells are a poor description. Most metals' empty p shells aren't projected on, so their neighbours' counts and shares take in part of that weight."]}, "run_times": {"this_property": ["Our DFT code, r²SCAN+rVV10 single point with density of states (12 atoms, 5×5×5 k-mesh, 8×8×8 k-mesh for the density of states): 33 s on 16 vCPUs (AMD EPYC)."]}}